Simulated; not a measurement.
{"formula": "MgSO4", "space_group": "Cmcm", "property": "point defect", "of": {"defect": "V on Mg's site"}, "method": {"name": "r²SCAN supercell at one k-point, searched from several starting structures in PBEsol, relaxed in VASP, given its energies by single points in our DFT code, corrected for its size, and set against HSE06's band edges", "program": "VASP 6.6.1 for the supercells' structures, with our DFT code for their energies, our DFT code for the band edges and the permittivity, and pydefect 0.10.1 for the correction", "known_error": "Twenty-nine levels of Ti to Cu, nearly all in tetrahedral semiconductors, were 0.2 eV from measured ones on average, but both in gaps of over 3.5 eV were 0.8 too high; formation energies were 0.5 eV off for Schottky and Frenkel pairs, nearly all in halides, and a like calculation of neutral oxygen vacancies was 0.8 eV off. All those tests but the oxygen vacancies' had VASP's energies for the supercells, and not our DFT code's. The cells weren't relaxed again in our DFT code, which would usually change the energies only slightly. A capture's relaxation and emission peak are more sensitive to that."}, "notes": ["Charges from +3 to −1 were calculated, in a supercell of 96 atoms whose images lie 10.4 Å apart. There, at one mean-value k-point, away from Γ, VASP relaxed 26 defect structures with PBEsol, and then, with r²SCAN, the best at each charge that the defect held. A relaxation stops, often at its first step in the second functional, once it is predicted to gain under 4 meV more in the first or 8 meV in the second, and that gain is counted. One that runs out of steps may have up to 50 meV left. The size correction (after Kumagai and Oba) uses a static permittivity of 5.0 to 8.6 by axis.", "The remaining notes are on the crystal's structure and ground state.", "The gap in r²SCAN is typically 20 to 30% too narrow, by our tests."], "caution": "Some of these results are doubtful; see the notes after them.", "values": {"host_band_gap_eV": 7.79, "stable_charges": [2, 1, 0], "transition_levels": [{"charges": "+2/+1", "above_valence_band_eV": 1.08, "below_conduction_band_eV": 6.71}, {"charges": "+1/0", "above_valence_band_eV": 3.28, "below_conduction_band_eV": 4.51}], "formation_energy_with_fermi_level_at_valence_band_top_eV": {"+3": -3.0, "+2": -3.5, "+1": -2.42, "0": 0.85, "-1": 8.65}, "formation_energy_with_fermi_level_in_mid_gap_eV": 0.85, "growth_for_these_energies": {"favours_the_defect": "most", "chemical_potentials_from_elements_at_0_K_eV": {"V": -4.15, "Mg": -5.26}, "in_equilibrium_with": ["elemental S", "solid V₆O₁₃ from the Materials Project", "solid VO(SO₄) from the Materials Project"]}, "unpaired_electrons": {"+2": 1, "+1": 2, "0": 3}, "capture_of_a_carrier": {"charge_before": 1, "captures": "electron", "zero_phonon_line_eV": 4.51, "relaxation_energy_eV": 1.14, "mean_phonon_energy_meV": 101, "huang_rhys_factor": 11.2, "classical_barrier_to_nonradiative_capture_eV": 2.51, "emission_peak_if_radiative_eV": 3.37, "emission_width_at_300_K_eV": 0.82}}, "structure": {"cell": {"a": 5.184, "b": 7.899, "c": 6.464}, "sites": [["Mg", "4a", 0, 0, 0], ["S", "4c", 0, 0.351, 0.25], ["O", "8f", 0, 0.2493, 0.0621], ["O", "8g", 0.2346, 0.4622, 0.25]], "relaxed_in": "r²SCAN", "starting_structure": "a measured one from the Crystallography Open Database"}, "ground_state": {"method": "r²SCAN", "program": "our DFT code", "energy_above_hull_meV_per_atom": 0, "magnetic_order": "none"}, "notes_on_the_results": {"notes": ["Aligned by the mean electrostatic potential, HSE06's valence-band top lies 0.87 eV below r²SCAN's, and its conduction-band bottom 0.38 eV above r²SCAN's, whose gap is 6.53 eV with the supercell's settings. Unless it is said below, a deep level stays put while those edges move, so its depth changes by that edge's shift.", "The formation energies and levels are from single points in our DFT code with r²SCAN, at the same k-point, on the structures that VASP relaxed: the perfect cell's and the defect's at charges of +3, +2, +1, 0 and −1. The elements' energies are our DFT code's too, as the chemical potentials are. The structures, the spins, the orbitals that decide which states count and the relaxation that follows a capture are VASP's. So are r²SCAN's own gap and band edges above, and the energy by which the perfect crystal traps a carrier, which therefore compares only roughly with the energies here.", "No negative state was found to be stable in the gap (though the crossing (0/−1) lies only 0.01 eV inside the conduction band).", "At a charge of +2, with one unpaired electron and 86% of the atoms' spin on one V, it has 6 O at 1.89 to 2.01 Å, where Mg had 6 O at 2.01 to 2.14 Å. At a charge of +1, with two unpaired electrons and 96% of the atoms' spin on one V, it has 6 O at 1.96 to 2.09 Å, where Mg had 6 O at 2.01 to 2.14 Å. At a charge of 0, with three unpaired electrons and 98% of the atoms' spin on one V, it has 6 O at 2.09 to 2.18 Å, where Mg had 6 O at 2.01 to 2.14 Å.", "At a charge of +1 the defect can capture an electron from the conduction-band bottom, which frees 4.51 eV. The atoms then move, by 1.6 amu^½ Å in mass-weighted distance, and give 1.14 eV to phonons, so the emission peaks at 3.37 eV. Of that relaxation, 0.46 eV is the correction for the cell's size, mostly for the ions' polarisation beyond it. The motion and its forces are only those within the cell. By the forces that set off that motion, the phonons' mean energy is 101 meV, and so the Huang–Rhys factor is 11. That makes the band 0.80 eV wide at half its height in the cold, and 0.82 eV at 300 K. The two states' parabolas cross 2.5 eV up, which is the classical barrier to capture without light. Any error in HSE06's gap passes into these energies. Stiff modes rule the phonons' mean energy, so the Huang–Rhys factor is a lower bound. This isn't the light of a transition within V's own d or f shells, which wasn't calculated. The electron is taken from its band's edge, though by this method it first traps itself in this crystal, by 1.67 eV, which would lower the zero-phonon line by as much. In our tests in GaN, this method's emission peaks were 0.15 to 0.9 eV too low.", "At a charge of −1 at least one starting structure didn't settle, or rearranged the whole cell, and is left out. Where V has a partly filled d or f shell, its levels are less sure, since r²SCAN misplaces such a shell.", "O₂ is taken as no richer than at 1000 K and 1 bar, and all else is at 0 K. With the Fermi level less than 2.42 eV above the valence-band top its energy is below zero, so it would form until it had pushed the Fermi level back.", "The size correction reaches 2.7 eV, so the energy at a charge of +3 is less sure. By this method, the last hole at a charge of +2 is bound hardly more deeply, if at all, than one that traps itself in the perfect crystal, which gains 0.91 eV with its self-interaction avoided. So it may belong or pass to the host, and that charge may not be stable. Only the nearest neighbours are listed, so longer bonds may be left out. HSE06 often makes so wide a gap too narrow, by a few tenths of an eV or, in the widest, by over 2 eV, so levels may lie further from one edge or both than is given, and one just inside the true gap may be missed. The edges' error also passes into the formation energies of charged states, and of those with a shallow or localised carrier."]}, "run_times": {"this_property": ["Our DFT code, r²SCAN single point, 7 runs: from 6 s (12 atoms, 72 k-points) to 2.3 min (96 atoms, 1 k-point, spin-polarised) on 4 vCPUs, summing to 9.0 min.", "Our DFT code, HSE06 single point with band energies (12 atoms, 48 k-points, bands at 1 k-point): 16 s on 16 vCPUs (AMD EPYC).", "Our DFT code, r²SCAN single point with band energies (12 atoms, 180 k-points, bands at 4 k-points): 10 s on 4 vCPUs (AMD EPYC).", "Our DFT code, r²SCAN DFPT Γ-point phonons, permittivity and Born charges with their ground state (12 atoms, 72 k-points, further k-points of its own for the field's response): 17 s on 16 vCPUs (AMD EPYC).", "pydefect, finite-size charge corrections, 25 runs: 2 to 3 s each on 4 vCPUs, summing to 60 s.", "Its runs, timed or not, include those on the perfect crystal, and any on an element, but not those behind its hull of competing phases."]}}